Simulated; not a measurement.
{"formula": "Na6PuO6", "space_group": "R-3", "property": "relaxed structure and formation energy", "method": {"name": "r²SCAN", "program": "dft", "known_error": "On compounds of Pa to Cm in our tests, with or without rVV10, it missed over 50 measured formation enthalpies by 0.07 to 0.08 eV per atom and 147 volumes by 2.2% on average."}, "notes": ["A learned potential took the relaxation's first steps, and DFT finished it. No distortion of lower symmetry was looked for, except any that an order of spins or orbitals brings, so the crystal may be unstable against one.", "The values with spin–orbit coupling rest on a further run, with no atom moved and the spins started along c. All the others leave it out. With Pa to Cm we haven't tested the coupling's effect on the formation energy against measurement, and it can differ much between functionals and between programs.", "The hull is built from a list of measured and predicted phases of these elements, in the same method. Most of those were relaxed by a learned potential and then loosely by DFT, which in a few left the potential's cell as it was.", "In our tests the cohesive energies of Th to Cm missed by up to 1 eV per atom.", "The density takes Pu's mass number as 244.", "The formation energy is relative to bcc Na, distorted δ-Pu (not its usual form, antiferromagnetic in r²SCAN, unlike the real metal) and O₂ molecules.", "Our list of phases has no other structure of this formula, so none was compared.", "A partly filled 5f shell has several states in r²SCAN, and a calculation can end in one that is up to 0.1 eV per atom above the lowest, with another gap and another ranking of the magnetic orders.", "The moments on plutonium are the spins alone, without the orbital moment, which opposes the spin and is usually as large or larger. The real moments on plutonium, and their order, may be quite different, or they may vanish.", "Plutonium has no stable isotope, so this crystal is radioactive.", "r²SCAN can choose the wrong magnetic order, or give one to a crystal that really has none."], "caution": "Some of these results are doubtful; see the notes after them.", "structure": {"cell": {"a": 9.026, "c": 7.622}, "sites": [["Na", "18f", 0.0441, 0.2611, 0.6696], ["Pu", "3a", 0, 0, 0], ["O", "18f", 0.0474, 0.2068, 0.1608]], "relaxed_in": "r²SCAN", "before_relaxation": {"source": "a guess, made by putting other elements into another crystal's structure, and relaxing or resizing it with learned potentials", "space_group": "R-3", "cell": {"a": 8.925, "c": 7.695}, "sites": [["Na", "18f", 0.0422, 0.2594, 0.6694], ["Pu", "3a", 0, 0, 0], ["O", "18f", 0.0477, 0.2081, 0.1582]]}}, "values": {"formation_energy_eV_per_atom": -2.06, "energy_above_hull_meV_per_atom": 7, "cohesive_energy_eV_per_atom": 4.12, "band_gap_eV": 0.93, "gap_is_direct": false, "least_direct_gap_eV": 0.95, "density_g_per_cm3": 4.43, "volume_Å3_per_atom": 13.79, "magnetic_order": "ferromagnetic", "kind_of_order_is_decided_in_this_method": false, "net_moment_μB_per_formula_unit": 2.0, "formation_energy_with_spin_orbit_eV_per_atom": -2.101, "band_gap_with_spin_orbit_eV": 1.32, "dimensions_of_bonding": 3, "is_polar": false, "nearest_neighbours_Å": {"Pu–O": 2.09, "Na–O": 2.29}, "neighbours": {"Na": "5 O at 2.29 to 2.48 Å [distorted NaO₅ square pyramid]", "Pu": "6 O at 2.09 Å [PuO₆ octahedron]", "O": "1 Pu at 2.09 Å and 5 Na at 2.29 to 2.48 Å"}, "shortest_distances_of_other_pairs_Å": {"Na–Na": 3.0, "Na–Pu": 3.27}, "lowest_mixture_of_other_formulas": [{"formula": "Na5PuO6", "space_group": "C2/m", "share_of_atoms": 0.462, "formation_energy_eV_per_atom": -2.166, "structure_is_by_analogy": true}, {"formula": "Na5PuO5", "space_group": "C2/m", "share_of_atoms": 0.423, "formation_energy_eV_per_atom": -2.153, "structure_is_from": "OQMD"}, {"formula": "Na2O", "space_group": "Fm-3m", "share_of_atoms": 0.115, "formation_energy_eV_per_atom": -1.356, "structure_is_from": "the Materials Project"}], "energy_above_that_mixture_meV_per_atom": 7}, "notes_on_the_results": {"notes": ["Another state ties with parallel spins, which are shown by convention.", "The lowest orders that were compared lie within 1 meV per magnetic atom of each other, so in this method the crystal would order only below about 10 K, if at all, unless other pairs of spins couple more strongly.", "Through its 5 O, Na shares edges with 6 Na and 2 Pu, and corners with 8 Na (Na–O–Na 88 to 169°) and 1 Pu. Through its 6 O, Pu shares edges with 12 Na, and corners with 6 Na.", "The relaxed crystal is itself among the listed phases, one built by analogy with a form of Li₆UO₆.", "The magnetic order is undecided, since the lowest states are too close to rank with confidence.", "The gap depends on the order: in r²SCAN and on the same k-points, another state, with opposed spins and no net moment, has a gap that is 0.06 eV wider.", "The band gap is indirect, from the zone-boundary point k = (0, 1, 0.5) to Γ. Both edges of the gap belong to the majority spin. The least direct gap within one spin lies at Γ. r²SCAN puts the filled 5f levels of plutonium too high and the empty ones too low, so the real gap may be much wider than r²SCAN's, as it was by 1.5 to 2 eV in our tests of three dioxides. Here k is in the reciprocal axes of the conventional cell.", "In a run with spin–orbit coupling, the spin density nearly cancels within each atom and over the cell, but it doesn't vanish. The magnetic orders were compared without the coupling, which can change which is lowest.", "A run with spin–orbit coupling can settle in several states, so it was started both afresh and from the saved density of a run without the coupling. A further start, from very small moments on Pu, ended 90 meV per Pu atom below the lower of those, which had a gap of 0.64 eV. So that further start gives the values with the coupling. In the state that is given, Pu's spin density nearly cancels within the atom, so its moment may exist only without the coupling. These starts can't rule out a still lower state. Each run that read the density was on the DFT code, and its time includes a repeat of the run that saved it."]}, "run_times": {"relaxation_and_ground_state": ["The learned potential PET-OMat, first guess at the structure, which DFT may not use (13 atoms): 12 s on 4 vCPUs (AMD EPYC).", "r²SCAN single point, 4 runs (13 atoms): from 4 s (5×5×5 k-mesh, light settings) to 30 s (128 k-points, spin-polarised, light settings) on 4 vCPUs, summing to 87 s.", "r²SCAN single point, 14 runs (spin-polarised): from 13 s (26 atoms, 4×4×4 k-mesh, light settings) to 3.6 min (26 atoms, 128 k-points) on 16 vCPUs (Intel Xeon), summing to 13 min.", "r²SCAN relaxation (13 atoms, 100 k-points, spin-polarised, 7 steps): 45 s on 16 vCPUs (Intel Xeon).", "r²SCAN single point with band energies, 2 runs (13 atoms, 256 k-points, spin-polarised): 26 s (bands at 150 k-points) and 27 s (bands at 54 k-points) on 16 vCPUs (Intel Xeon).", "r²SCAN single point with band energies (13 atoms, 80 k-points, bands at 13 k-points, spin-polarised): 38 s on 4 vCPUs (Intel Xeon).", "r²SCAN+SOC single point with band energies, 2 runs (13 atoms, 80 k-points): 89 s (bands at 13 k-points) and 4.2 min (with a search for the band edges over many further k-points) on 16 vCPUs (Intel Xeon).", "r²SCAN+SOC single point with band energies, 3 runs (13 atoms, 80 k-points): from 2.3 min (bands at 13 k-points) to 12 min (with a search for the band edges over many further k-points) on 4 vCPUs (Intel Xeon), summing to 25 min.", "Together these used 7.2 vCPU-hours."]}}